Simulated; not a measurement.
{"formula": "Y4AlGe3", "space_group": "Pmm2", "property": "optical response and colour of a metal", "method": {"name": "r²SCAN", "program": "dft", "known_error": "In our tests on 21 metals, its reflectance near 633 nm missed the measured one by 4 percentage points in the median, but by 19 to 28 in copper, TiN and AuAl₂, and in an earlier test by 38 in VN."}, "notes": ["The spectrum is that of independent particles, without local fields or spin–orbit coupling. The free electrons' damping isn't calculated, but taken as 0.1 eV. The transitions between bands are smeared by 0.1 eV, and their lifetimes, which would smooth peaks and dips, are left out.", "A reflectance is a flat surface's at normal incidence, and the colour is that of its mirror reflection in daylight. They and ε are means over polarisations. The film is free-standing and has that mean ε, and the sunlight is AM1.5G. The sphere is far smaller than the wavelength, and a value for a range is a mean over photon energy.", "The lowest plasmon is taken as the first energy at which ε₁ rises through zero with an ε₂ under 2, or under 5 if that zero is sharp. The strongest peak of energy loss can lie far higher. Over 8 eV ε₁ often grazes zero, so the plasmon can be many eV wide, and another zero could have counted. Its energy hasn't been tested against measurement."], "structure": {"cell": {"a": 3.975, "b": 4.33, "c": 10.819}, "sites": [["Y", "1a", 0, 0, 0], ["Y", "1b", 0, 0.5, 0.4962], ["Y", "1c", 0.5, 0, 0.2755], ["Y", "1d", 0.5, 0.5, 0.7794], ["Al", "1a", 0, 0, 0.7111], ["Ge", "1b", 0, 0.5, 0.2228], ["Ge", "1c", 0.5, 0, 0.5564], ["Ge", "1d", 0.5, 0.5, 0.0564]], "relaxed_in": "r²SCAN", "starting_structure": "a guess, made by putting other elements into a structure that a learned potential had relaxed, and scaling its cell"}, "values": {"unscreened_plasma_energy_of_free_electrons_eV": 3.34, "least_unscreened_plasma_energy_over_polarisations_eV": 1.75, "polarisation_of_plasmon_and_onset": "along a", "lowest_plasmon_eV": 14.61, "interband_onset_eV": null, "reflectance_percent": {"450 nm": 44, "550 nm": 43, "633 nm": 40, "650 nm": 39}, "permittivity_at_633_nm": {"ε1": 8.1, "ε2": 12}, "interband_ε2": {"0.5 eV": 28, "0.75 eV": 22, "1 eV": 21, "1.25 eV": 14, "1.5 eV": 11, "2 eV": 12, "3 eV": 13, "5 eV": 9.5}, "colour_CIELAB": {"L*": 71, "a*": -3, "b*": -2, "C*": 3}, "sunlight_absorbed_by_an_opaque_piece_percent": 53, "daylight_through_a_10_nm_film_percent": 31, "width_of_hyperbolic_range_eV": 0.0, "absorption_of_a_small_sphere_in_water_um2_per_um3": {"400 to 700 nm": 13, "700 to 1350 nm": 8.1}, "mean_interband_ε2_from_800_to_2500_nm": 19}, "ground_state": {"method": "r²SCAN", "program": "dft", "energy_above_hull_meV_per_atom": 33, "magnetic_order": "none"}, "notes_on_the_results": {"notes": ["The free electrons' plasma energy is 3.34 eV (4.9 along a, 1.8 along b and 2.4 along c). The plasmon is given for light polarised along a, where the crystal conducts best. That polarisation's ε₁ first rises through zero at 1.40 eV, but with an ε₂ of 12 that is too damped to count as a plasmon. The lowest zero that is sharp, or has little loss, is the plasmon at 14.61 eV.", "Up to 8 eV, the mean ε₂ of the transitions between bands has a local peak of 15 at 2.4 eV. For light polarised along a, the ε₂ of the transitions between bands is already over 1 at 0.3 eV, the lowest energy that is looked at, so no onset is given. A clear window, in which it stays under 1 just above the plasmon, is looked for only where the plasmon lies under 5 eV.", "At 633 nm, depending on the polarisation, it reflects 39% along a, 41% along b and 39% along c, a contrast of 2 points.", "Between 0.5 and 5 eV, a small sphere of it in water absorbs with its most prominent peak at 1.51 eV, where its cross-section for each volume is 11 μm² per μm³ and ε is 1.3 + 9.5i for the polarisation that absorbs most. By 5 eV that cross-section has risen further, to 51. The sphere's plasmon needs ε₁ near −3.5 and a small ε₂.", "From 0.3 eV, the lowest energy that is looked at, to 1.46 eV, ε₁ is negative for one polarisation and positive for another, and that is the widest of several such stretches. But to count as hyperbolic it has to be larger in size than ε₂ in both, and no such range is 0.05 eV wide. Within that stretch it comes nearest at 1.08 eV, where ε is −7.2 + 14i along a, 8.6 + 16i along b and −7.3 + 27i along c."]}, "run_times": {"this_property": ["r²SCAN single point with independent-particle optics (8 atoms, 336 k-points, 168-point k-mesh for the optics, 120 bands, k·p interpolation between the k-points): 60 s on 4 vCPUs (AMD EPYC)."]}}